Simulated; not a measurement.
{"formula": "Pb2NpCl8", "space_group": "C2/m", "property": "magnetic ground state among collinear orders", "method": {"name": "r²SCAN+rVV10", "program": "dft", "known_error": "On compounds of Ce, Yb and the actinides in our tests, it told rightly whether a magnet has a net moment or is an antiferromagnet in 29 of 41, and gave moments to 30 of 43 that have no magnetic order."}, "notes": ["The moments are spins alone, and a site's is that within a sphere whose radius is about 0.4 of its atom's shortest bond.", "The values with spin–orbit coupling rest on a further run, with no atom moved and the spins started along c. All the others leave it out. A small change in an actinide's spin doesn't show that the coupling matters little.", "A partly filled 5f shell has several states in r²SCAN, and a calculation can end in one that is up to 0.1 eV per atom above the lowest, with another gap and another ranking of the magnetic orders.", "The moments on neptunium are the spins alone, without the orbital moment, which opposes the spin and is usually as large or larger. The real moments on neptunium, and their order, may be quite different, or they may vanish.", "r²SCAN puts the filled 5f levels of neptunium too high and the empty ones too low, so the real gap may be much wider than r²SCAN's, as it was by 1.5 to 2 eV in our tests of three dioxides.", "With spin–orbit coupling a gap in r²SCAN+rVV10 is usually too narrow, so it needn't be nearer the real one than the gap without."], "caution": "Some of these results are doubtful; see the notes after them.", "structure": {"cell": {"a": 12.098, "b": 9.174, "c": 6.133, "beta": 108.47}, "sites": [["Pb", "4i", 0.3476, 0, 0.5969], ["Np", "2a", 0, 0, 0], ["Cl", "4i", 0.1253, 0, 0.7364], ["Cl", "4i", 0.4144, 0, 0.199], ["Cl", "8j", 0.1463, 0.1953, 0.2486]], "relaxed_in": "r²SCAN+rVV10", "starting_structure": "a calculated one from the Alexandria database"}, "values": {"magnetic_order": "ferromagnetic", "kind_of_order_is_decided_in_this_method": false, "net_moment_μB_per_formula_unit": 3.0, "magnetisation_T": 0.11, "site_moments_μB": {"Np": 2.83}, "with_spin_orbit": {"sizes_of_spin_moments_μB": {"Np": 2.69}, "net_spin_moment_μB_per_formula_unit": 2.87}, "without_it_on_the_same_k_points": {"sizes_of_spin_moments_μB": {"Np": 2.83}, "net_spin_moment_μB_per_formula_unit": 3.0}, "list_of_orders": [{"order": "parallel spins", "energy_meV_per_magnetic_atom": 0}, {"order": "spins opposed in none of the Np–Np pairs at 6.13 Å and 1/4 at 7.59 Å", "energy_meV_per_magnetic_atom": 0.1}, {"order": "spins opposed in none of the Np–Np pairs at 6.13 Å and half at 7.59 Å", "energy_meV_per_magnetic_atom": 0.1}, {"order": "spins opposed in all of the Np–Np pairs at 6.13 Å and half at 7.59 Å", "energy_meV_per_magnetic_atom": 0.2}]}, "ground_state": {"method": "r²SCAN+rVV10", "program": "dft", "energy_above_hull_meV_per_atom": 33}, "notes_on_the_results": {"notes": ["By their coarse meshes of k-points, the list's energies can be several meV off.", "The magnetic order is undecided, since the lowest states are too close to rank with confidence. One of them has opposed spins and no net moment, and the values are for another.", "This is the lowest state found from 12 collinear starts. The list's distances and energies, per Np, are from rougher runs with fewer k-points, on the structure relaxed from parallel spins. With the full k-points, and relaxed only where that promised a gain, the best other state of short period (spins opposed in none of the pairs at 6.13 Å and half at 7.59 Å) lies 0.2 meV per Np higher. An order that turns over less often, as with two layers up and two down, or unevenly, as with one spin in four, lies closer to parallel spins, at +0.1 meV per Np with the full k-points, but isn't counted as the best other state. The list leaves out further states, from +151 up."]}}